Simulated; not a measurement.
{"formula": "NaAgSnBr6", "space_group": "P312", "property": "spin–orbit splittings at the band edges", "method": {"name": "r²SCAN with spin–orbit coupling", "program": "dft", "known_error": "In our tests on 11 semiconductors with no atom heavier than tellurium, r²SCAN's split-off energies were typically 5% under the measured ones (in Carrier and Wei, arXiv:cond-mat/0403409), while its gaps are usually too narrow, and its spin splittings have had only one test against measurement (Sakano et al., arXiv:1205.3005)."}, "notes": ["The bands, and so the gap, were made self-consistent with spin–orbit coupling, with no atom moved.", "Coordinates of k are in the reciprocal axes of the conventional cell.", "The remaining notes are on the crystal's structure and ground state.", "r²SCAN+rVV10 puts Cu's and Ag's filled d levels too high, so such a compound's gap is typically 1 to 2 eV too narrow, and can close."], "caution": "Some of these results are doubtful; see the notes after them.", "values": {"r²SCAN_gap_without_the_coupling_eV": 0.98, "r²SCAN_gap_with_the_coupling_eV": 0.96, "valence_top_at": "near k = (0, 0, 0.46)", "conduction_bottom_at": "Γ", "valence_spin_splitting_meV": 17, "valence_spin_splitting_coefficient_α_eV_Å": 0.21, "conduction_spin_splitting_meV": 0, "conduction_spin_splitting_coefficient_α_eV_Å": "under 0.05"}, "structure": {"cell": {"a": 6.965, "c": 6.384}, "sites": [["Na", "1a", 0, 0, 0], ["Ag", "1d", "1/3", "2/3", 0.5], ["Sn", "1f", "2/3", "1/3", 0.5], ["Br", "6l", 0.3632, 0.0216, 0.7389]], "relaxed_in": "r²SCAN+rVV10", "starting_structure": "a calculated one from the Alexandria database"}, "ground_state": {"method": "r²SCAN+rVV10", "program": "dft", "energy_above_hull_meV_per_atom": 37, "magnetic_order": "none"}, "notes_on_the_results": {"notes": ["r²SCAN's gap with the coupling, 0.96 eV, is well under HSE06's with spin–orbit coupling, 1.75, which can make the spin splittings many times too large.", "Without the coupling, neither edge is a threefold level that lies clear of the other bands, so no split-off energy is given.", "Spins at the valence edge: the band's two branches lie 17 meV apart. The edge lies 0.041 Å⁻¹ from A, where time reversal makes them meet, and 4.2 meV higher than the band there. Near A they part by 2αk, with a linear coefficient α of 0.21 eV Å along [0 0 1] and next to nothing across it. The spins keep mostly to one axis, along [0 0 1]. Their component along it makes up 100% of their squared length, with each direction of k weighted by its splitting squared. Rashba's pattern makes up 0% of the spins' squared length, with the same weights.", "Spins at the conduction edge: the band's two branches lie within 1 meV of each other. Near Γ they have no splitting that is linear in k, or one with a coefficient under 0.05 eV Å. The fit gives about 0.022, which is too small to be resolved here."]}, "run_times": {"this_property": ["r²SCAN single point, 2 runs (9 atoms): 14 s (4×4×4 k-mesh) and 22 s (150 k-points) on 4 vCPUs (Intel Xeon).", "r²SCAN single point with band energies, 3 runs (9 atoms, 96 k-points): from 17 s (bands at 24 k-points) to 39 s (bands at 81 k-points) on 4 vCPUs (Intel Xeon), summing to 74 s.", "r²SCAN+SOC single point with band energies (9 atoms, 80 k-points, with a search for the band edges over many further k-points): 24 s on 16 vCPUs (Intel Xeon).", "Together these used 14 vCPU-minutes."]}}